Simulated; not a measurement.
{"stack_from_the_bottom_up": "Cu(111) | 4 atomic planes of TaC(001) | Cu(111)", "subject": "The electrical resistance and the adhesion of a thin crystalline layer between two conductors, as at the floor of a via in a chip's wiring.", "series": ["Conductors on both sides of 4 atomic planes of TaC(001) (what changes is the conductor, and with it the match of the lattices)", "Liners between two crystals of Cu(111) (what changes is the liner, which is one sheet, a film of about 1 nm, or a few such films)"], "method": {"structure": "Plane-wave PAW r²SCAN in our DFT code, at 0 K, with a smooth cutoff centred on 450 eV and no spin–orbit coupling. The slab has 130 atoms and 50 Å², with vacuum beyond it and a dipole correction. Its crystals share one plane lattice, at which each bulk was relaxed along the normal. Each lead's outer planes keep that bulk's spacing, and the upper ones move as one block. The rest was relaxed with 16 k-points in the plane and 0.2 eV of Gaussian smearing, without spin.", "search": "The learned potentials PET-MAD-XS and PET-MAD proposed forms, in 360 relaxations and short anneals. Those varied each crystal's translation and twin, and the number of each lead's atoms at its face (by whole formula units), which come from or go to its bulk. 2 of 2 independent searches ended within 0.01 J/m² of PET-MAD's lowest. r²SCAN relaxed 7 forms, and the lowest that kept both leads' crystals whole is given. The faces, their terminations and orientation, and the repeat were chosen, and not searched. The interfaces were kept sharp, so mixing and reaction weren't tried.", "resistance": "Landauer transmission at zero bias between two semi-infinite perfect crystals, from plane-wave PAW DFT in our DFT code, in r²SCAN, PBEsol and LAK (the meta-GGA of Lebeda, Aschebrock and Kümmel), all on one structure. The junction's potential comes from a slab of 220 atoms, with about 15 Å or more of each crystal, k-points that span 38 Å or more, a Gaussian smearing of 0.1 eV and no search for lower electronic states. Each crystal's potential comes from a bulk run of its own. The plane waves fade out smoothly around 450 eV in r²SCAN, 390 eV in PBEsol and 570 eV in LAK. The conductance per area, G, is averaged over the electrons' energies at 300 K, with the atoms at rest, and is summed over 671 inequivalent k-points in r²SCAN, which the program refined. With G₁ and G₂ the perfect crystals' ballistic conductances, the specific resistance is 1/G − (1/G₁ + 1/G₂)/2, a formula that takes the arriving electrons' directions to be randomised. 1 fΩ m² is 10⁻¹⁵ Ω m².", "adhesion": "The work of adhesion parts two materials. A bare lead is left with a perfect, pure face, for which any atoms come from or go to its bulk, and a film stays on its other side. The stack has the same layers from both ends, so only its upper side was parted. Each half keeps the stack's plane lattice, and was shaken and relaxed by r²SCAN, with no search for reconstructions. The energies are single points with 36 k-points and 0.15 eV of smearing, extrapolated to none, each with a search for lower electronic states, which tries other magnetic orders in r²SCAN only. PBEsol and RPBE use r²SCAN's structures, scaled evenly to their own mean volume of the two leads."}, "checks_and_errors": {"resistance": "This method missed its lab check. On sharp joins of 27 pairs of elemental metals, the main method differed from the resistances measured in cold, mostly sputtered multilayers by a factor of 1.8 on average, with 16 too high, and several off by over threefold. A magnet counted by a quarter of the sum of its two spins' resistances. Without the 4 pairs that mix most in those samples the mean factor was 1.6. Where two pairs' measurements differ by over 75%, it ordered them rightly 83% of the time. Through a layer of h-BN it was many orders of magnitude under the one measurement, whose transferred sheet may not have been in clean contact. We found no usable measurement for a conducting liner, a residue or a compound's join. As a second code, SIESTA with TBtrans repeated 88 of our smaller junctions in PBEsol, on the same structures and by the same formula. Of those, 53 had a liner or residue, and 81 were drawn at random. It gave no result on 2 more. It hadn't finished 2 more. Our DFT code's whole resistance differed from SIESTA's by a median 1.9%, and by at most 17%.", "adhesion": "Works of adhesion missed our lab check, on 12 similar pairs, nearly all with Cu. Clean cells at 0 K differed from the measurements, most of which were made hot, by 99% of their size on average (10 too high).", "our_tests_of_these_stacks": "In 12 stacks, longer leads with refined k-points moved the resistance by under 4%, but by 9% through graphene. In eight, denser k-points moved the work by under 1%. Relaxing 4 Å more of each lead moved the work by up to 3%, and the resistance by up to 4% in six joins and by 5, 9 and 21% through three crystalline films. In 11 such stacks drawn at random, a search of twice the effort from another seed found a form over 0.01 J/m² lower once, by 0.08 J/m². The match matters more: Mo(001) | TiN(001) | Mo(001) had about three times the resistance and twice the adhesion with Mo[100] along TiN[110], atom for atom, as with their cube axes aligned, at 8:9 cells.", "limits": "The film has no vacancies or grain boundaries, and its atoms are at rest, so it lacks a real film's own resistivity, and its resistance needn't rise with its thickness. A real liner is often amorphous, off its formula or oxidised. A small repeat has no widely spaced misfit dislocations, and fixes the crystals' orientation and strain."}, "layers_in_r²SCAN": {"lower Cu": {"crystal": "fcc", "surface_cells": 9, "principal_strains_in_the_plane_percent": [0.6, -0.7], "strain_along_the_normal_percent": 0.0}, "TaC": {"crystal": "rock salt", "surface_cells": 5, "principal_strains_in_the_plane_percent": [1.3, -1.2], "height_from_its_lowest_atom_to_its_highest_A": 6.76, "mean_and_largest_distance_of_an_atom_from_its_crystal's_site_A": [0.04, 0.1], "least_angle_between_its_closest_rows_of_metal_atoms_and_those_of_the_crystal_below_deg": 16}, "upper Cu": {"crystal": "fcc", "surface_cells": 9, "principal_strains_in_the_plane_percent": [0.6, -0.7], "strain_along_the_normal_percent": 0.0, "least_angle_between_its_closest_rows_of_metal_atoms_and_those_of_the_crystal_below_deg": 16, "orientation": "the lower lead's"}, "atoms_added_to_the_lower_and_the_upper_lead's_perfect_face": [0, 0]}, "resistance": {"by_method": {"r²SCAN": {"specific_resistance_fOhm_m2": 2.02, "conductance_per_fOhm_m2": 0.3434, "perfect_crystal's_ballistic_conductance_per_fOhm_m2": 1.12, "percent_of_channels_reflected": 69.2, "program's_estimate_of_the_k_sum's_error_in_the_conductance_percent": 0.8}, "PBEsol": {"specific_resistance_fOhm_m2": 1.99, "conductance_per_fOhm_m2": 0.3465, "perfect_crystal's_ballistic_conductance_per_fOhm_m2": 1.11, "percent_of_channels_reflected": 68.9, "program's_estimate_of_the_k_sum's_error_in_the_conductance_percent": 0.8}, "LAK": {"specific_resistance_fOhm_m2": 2.07, "conductance_per_fOhm_m2": 0.3368, "perfect_crystal's_ballistic_conductance_per_fOhm_m2": 1.12, "percent_of_channels_reflected": 69.8, "program's_estimate_of_the_k_sum's_error_in_the_conductance_percent": 0.9}}, "range_across_methods_as_percent_of_their_mean": 4.2, "what_it_adds_to_a_via_of_10_by_10_nm_in_r²SCAN_ohm": 20.2}, "adhesion": {"TaC | upper Cu": {"work_of_adhesion_J_m2": {"r²SCAN": 1.88, "PBEsol": 2.13, "RPBE": 1.31}, "work_functions_of_the_parted_faces_in_r²SCAN_eV": {"lower half": 3.52, "upper half": 4.84}}}, "bonds_and_charges_in_r²SCAN": {"lower Cu | TaC": {"spacing_of_the_two_first_layers_A": 2.35, "their_ranges_of_heights_A": [0.61, 0.13], "pairs_of_the_two_materials": {"Cu-C": {"shortest_A": 2.06, "within_2.5_A": {"per_nm2": 8.0, "mean_A": 2.12}}, "Cu-Ta": {"shortest_A": 2.65, "within_3.32_A": {"per_nm2": 38.1, "mean_A": 2.94}}}, "atoms_at_the_interface": {"lower Cu": {"Cu": {"atoms": 9, "mean_bader_charge_e": -0.04}}, "TaC": {"Ta": {"atoms": 5, "mean_bader_charge_e": 1.94}, "C": {"atoms": 5, "mean_bader_charge_e": -1.84}}}}, "TaC | upper Cu": {"spacing_of_the_two_first_layers_A": 2.35, "their_ranges_of_heights_A": [0.13, 0.61], "pairs_of_the_two_materials": {"C-Cu": {"shortest_A": 2.06, "within_2.5_A": {"per_nm2": 8.0, "mean_A": 2.12}}, "Ta-Cu": {"shortest_A": 2.65, "within_3.32_A": {"per_nm2": 38.1, "mean_A": 2.94}}}, "atoms_at_the_interface": {"TaC": {"Ta": {"atoms": 5, "mean_bader_charge_e": 1.94}, "C": {"atoms": 5, "mean_bader_charge_e": -1.84}}, "upper Cu": {"Cu": {"atoms": 9, "mean_bader_charge_e": -0.04}}}}, "the leads' deeper relaxed planes": {"lower Cu": {"Cu": {"atoms": 18, "mean_bader_charge_e": 0.0}}, "upper Cu": {"Cu": {"atoms": 18, "mean_bader_charge_e": 0.0}}}, "net_bader_charge_e_per_nm2": {"lower Cu": -0.6, "TaC": 1.2, "upper Cu": -0.6}}, "structure": {"about": "The relaxed slab. Its first 18 atoms and its next 18 are perfect crystal, which the lower and the upper lead continue.", "cell_A": [[4.4068, 0.0, 0.0], [-2.2034, 11.3033, 0.0], [0.0, 0.0, 42.0]], "atoms_A": [["Cu", 1.408, 5.024, 8.565], ["Cu", 1.408, 7.536, 8.565], ["Cu", 1.408, 10.047, 8.565], ["Cu", 3.611, 1.256, 8.565], ["Cu", 3.611, 3.768, 8.565], ["Cu", -0.796, 6.28, 8.565], ["Cu", -0.796, 8.791, 8.565], ["Cu", 1.408, 0.0, 8.565], ["Cu", 1.408, 2.512, 8.565], ["Cu", 0.658, 6.28, 6.5], ["Cu", 0.658, 8.791, 6.5], ["Cu", 2.861, 0.0, 6.5], ["Cu", 2.861, 2.512, 6.5], ["Cu", 2.861, 5.024, 6.5], ["Cu", 2.861, 7.536, 6.5], ["Cu", -1.545, 10.047, 6.5], ["Cu", 0.658, 1.256, 6.5], ["Cu", 0.658, 3.768, 6.5], ["Cu", 1.486, 7.328, 32.389], ["Cu", 1.486, 9.84, 32.389], ["Cu", 3.689, 1.048, 32.389], ["Cu", 3.689, 3.56, 32.389], ["Cu", -0.717, 6.072, 32.389], ["Cu", -0.717, 8.584, 32.389], ["Cu", -0.717, 11.096, 32.389], ["Cu", 1.486, 2.304, 32.389], ["Cu", 1.486, 4.816, 32.389], ["Cu", 2.236, 6.072, 34.453], ["Cu", 2.236, 8.584, 34.453], ["Cu", 2.236, 11.096, 34.453], ["Cu", 0.032, 2.304, 34.453], ["Cu", 0.032, 4.816, 34.453], ["Cu", 0.032, 7.328, 34.453], ["Cu", 0.032, 9.84, 34.453], ["Cu", 2.236, 1.048, 34.453], ["Cu", 2.236, 3.56, 34.453], ["Cu", 3.686, 1.334, 15.113], ["Cu", -0.697, 3.789, 14.506], ["Cu", -0.719, 6.249, 15.106], ["Cu", -0.699, 8.789, 14.54], ["Cu", -0.712, 11.213, 15.024], ["Cu", 1.499, 2.558, 14.71], ["Cu", 1.502, 5.021, 14.704], ["Cu", 1.49, 7.67, 15.014], ["Cu", 1.508, 10.096, 14.546], ["Cu", 2.9, 2.496, 12.651], ["Cu", 2.9, 5.064, 12.643], ["Cu", 2.849, 7.505, 12.731], ["Cu", -1.466, 10.072, 12.607], ["Cu", 0.642, 1.238, 12.832], ["Cu", 0.754, 3.78, 12.599], ["Cu", 0.642, 6.321, 12.824], ["Cu", 0.741, 8.794, 12.612], ["Cu", 2.846, 0.053, 12.728], ["Cu", 2.179, 3.776, 10.591], ["Cu", 2.122, 6.294, 10.633], ["Cu", 2.173, 8.794, 10.601], ["Cu", 4.338, 0.022, 10.639], ["Cu", -0.046, 2.508, 10.626], ["Cu", -0.045, 5.044, 10.621], ["Cu", -0.068, 7.531, 10.642], ["Cu", -0.031, 10.061, 10.6], ["Cu", 2.121, 1.26, 10.636], ["Ta", 1.446, 6.03, 17.217], ["Ta", -0.758, 8.307, 17.171], ["Ta", 1.445, 10.591, 17.176], ["Ta", 1.446, 1.551, 17.225], ["Ta", 3.646, 3.79, 17.153], ["C", 1.448, 8.304, 17.095], ["C", -0.755, 10.589, 17.102], ["C", 3.651, 1.533, 17.17], ["C", 1.447, 3.792, 17.105], ["C", -0.756, 6.053, 17.156], ["Ta", 1.446, 8.322, 19.373], ["Ta", -0.757, 10.566, 19.376], ["Ta", 3.65, 1.537, 19.396], ["Ta", 1.446, 3.794, 19.398], ["Ta", -0.757, 6.054, 19.377], ["C", 1.447, 10.573, 19.331], ["C", 1.446, 1.535, 19.358], ["C", 3.65, 3.792, 19.328], ["C", 1.446, 6.053, 19.342], ["C", -0.757, 8.317, 19.322], ["Ta", 1.445, 10.586, 21.577], ["Ta", 1.445, 1.527, 21.58], ["Ta", 3.648, 3.794, 21.576], ["Ta", 1.445, 6.054, 21.555], ["Ta", -0.759, 8.311, 21.556], ["C", 3.648, 1.531, 21.63], ["C", 1.445, 3.795, 21.611], ["C", -0.759, 6.056, 21.625], ["C", 1.445, 8.314, 21.594], ["C", -0.759, 10.579, 21.622], ["Ta", 3.649, 1.542, 23.78], ["Ta", 1.445, 3.819, 23.736], ["Ta", -0.755, 6.06, 23.799], ["Ta", 1.445, 8.299, 23.727], ["Ta", -0.757, 10.561, 23.777], ["C", 3.648, 3.797, 23.798], ["C", 1.445, 6.058, 23.847], ["C", -0.76, 8.316, 23.782], ["C", 1.443, 10.563, 23.852], ["C", 1.443, 1.545, 23.856], ["Cu", -0.819, 11.047, 26.408], ["Cu", 1.403, 2.169, 25.935], ["Cu", 1.39, 4.814, 26.255], ["Cu", 1.394, 7.277, 26.236], ["Cu", 1.401, 9.929, 25.932], ["Cu", 3.591, 1.05, 26.411], ["Cu", 3.611, 3.591, 25.847], ["Cu", -0.817, 6.049, 26.447], ["Cu", -0.793, 8.506, 25.839], ["Cu", 0.046, 9.786, 28.227], ["Cu", 2.153, 1.045, 28.341], ["Cu", 2.252, 3.518, 28.133], ["Cu", 2.139, 6.06, 28.354], ["Cu", 2.25, 8.6, 28.117], ["Cu", 2.155, 11.071, 28.346], ["Cu", 0.045, 2.334, 28.22], ["Cu", -0.008, 4.776, 28.313], ["Cu", -0.006, 7.344, 28.3], ["Cu", 0.772, 8.58, 30.316], ["Cu", 0.721, 11.082, 30.354], ["Cu", 2.962, 2.308, 30.311], ["Cu", 2.938, 4.796, 30.333], ["Cu", 2.94, 7.332, 30.326], ["Cu", -1.445, 9.817, 30.314], ["Cu", 0.721, 1.045, 30.351], ["Cu", 0.771, 3.546, 30.32], ["Cu", 0.715, 6.064, 30.363]]}, "run_times": ["r²SCAN relaxation of a bulk crystal, in our DFT code (1 atoms): 5 s on 8 vCPUs (AMD EPYC).", "r²SCAN relaxation of a bulk crystal, in our DFT code (2 atoms): 11 s on 16 vCPUs (Intel Xeon).", "r²SCAN relaxation of the bulk crystals on their common plane lattice, in our DFT code (1 atoms): 81 s on 16 vCPUs (Intel Xeon).", "search for the stack's forms with the learned potentials PET-MAD-XS and PET-MAD, 2 runs (130 atoms): 471 to 543 s each on 16 vCPUs (AMD EPYC, Intel Xeon).", "r²SCAN relaxation of the stack, in our DFT code, 7 runs (126 to 130 atoms): 396 to 1,110 s each on 16 vCPUs (AMD EPYC, Intel Xeon).", "r²SCAN single point of a strained bulk crystal, in our DFT code (1 atoms): 25 s on 16 vCPUs (AMD EPYC).", "r²SCAN single point, in our DFT code (130 atoms): 1,874 s on 32 vCPUs (AMD EPYC).", "r²SCAN relaxation of one of the parted halves, in our DFT code, 2 runs (45 to 85 atoms): 92 to 399 s each on 16 vCPUs (AMD EPYC, Intel Xeon).", "r²SCAN single point, in our DFT code, in which at least one calculation stopped for want of memory: 837 s on 16 vCPUs (AMD EPYC).", "r²SCAN single point, in our DFT code (85 atoms): 58 s on one H100.", "PBEsol relaxation of a bulk crystal, in our DFT code (1 atoms): 5 s on 8 vCPUs (AMD EPYC).", "PBEsol single point, in our DFT code, 2 runs (45 to 85 atoms): 611 to 1,563 s each on 16 vCPUs (Intel Xeon).", "RPBE relaxation of a bulk crystal, in our DFT code (1 atoms): 5 s on 8 vCPUs (AMD EPYC).", "RPBE single point, in our DFT code, in which at least one calculation stopped for want of memory: 268 s on 16 vCPUs (Intel Xeon).", "RPBE single point, in our DFT code, 2 runs (85 to 130 atoms): 719 to 1,523 s each on 32 vCPUs (AMD EPYC, Intel Xeon).", "r²SCAN single point, in our DFT code (45 atoms): 393 s on 16 vCPUs (AMD EPYC).", "RPBE single point, in our DFT code (45 atoms): 237 s on 16 vCPUs (AMD EPYC).", "PBEsol single point, in our DFT code (130 atoms): 1,243 s on 32 vCPUs (Intel Xeon).", "r²SCAN transmission in our DFT code (220 atoms): 2,297 s on 32 vCPUs (Intel Xeon).", "r²SCAN transmission in our DFT code (220 atoms): 245 s on one H100.", "PBEsol transmission in our DFT code (220 atoms): 1,950 s on 32 vCPUs (AMD EPYC 9755).", "PBEsol transmission in our DFT code (220 atoms): 241 s on one H100.", "LAK transmission in our DFT code (220 atoms): 2,390 s on 32 vCPUs (Intel Xeon).", "LAK transmission in our DFT code (220 atoms): 329 s on one H100."]}